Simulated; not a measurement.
{"formula": "CaIr4B4", "space_group": "P4_2/nmc", "property": "Mössbauer parameters", "of": {"nucleus": "193Ir"}, "method": {"name": "r²SCAN", "program": "dft", "known_error": "These runs use's own PAW data, which differ from the ground state's."}, "notes": ["Spin–orbit coupling is left out, which can move the gradients at and beside Ir. In our tests it moved some heavy elements' by next to nothing, and Bi's in Bi₂Se₃ by over half."], "values": {"sites": {"Ir": {"isomer_shift_mm_per_s": -0.27, "quadrupole_splitting_mm_per_s": 1.77, "Vzz_1e21_V_per_m2": 10.5, "asymmetry": 0.75, "Vzz_axis": "at right angles to c"}}}, "structure": {"origin_choice": 2, "cell": {"a": 5.388, "c": 7.365}, "sites": [["Ca", "2a", 0.75, 0.25, 0.75], ["Ir", "8g", 0.25, 0.5028, 0.6062], ["B", "8g", 0.25, 0.0739, 0.9038]], "relaxed_in": "r²SCAN", "starting_structure": "a calculated one from the Alexandria database"}, "ground_state": {"method": "r²SCAN", "program": "dft", "energy_above_hull_meV_per_atom": 96, "magnetic_order": "none"}, "notes_on_the_results": {"notes": ["The parameters are for atoms at rest. Velocities are for the γ ray of 73 keV. The splitting has the sign of eQVzz, for the ground level's tabulated quadrupole moment Q of +751 mb (Stone, IAEA, INDC(NDS)-0833, 2021).", "By Löwdin's projections in the DFT code, Ir's d orbitals hold 7.86 electrons, and dxy + dx²−y² − (dxz + dyz)/2 − dz² is −0.06, with z along the axis of Vzz. These counts move charge from anions to cations, so they compare only between sites with like neighbours, and to about 0.03 electron. A positive imbalance makes Vzz more positive, but uneven p orbitals, which aren't counted, often outweigh it.", "The isomer shift is against Ir metal, from the density at the nucleus by a straight line that is fitted to the measured shifts of 7 sites. So few sites make the known error itself unsure, and five of them are complex ions, which we calculated in salts of our own choice.", "The remaining notes are on the crystal's structure and ground state.", "The crystal lies 96 meV per atom above another structure of this formula, one from Alexandria in space group P4_2/n."]}, "run_times": {"this_property": ["r²SCAN single point with electric field gradients (18 atoms, 864 k-points): 99 s on 4 vCPUs (Intel Xeon).", "r²SCAN single point with electric field gradients on a coarser k-mesh as a check (18 atoms, 400 k-points): 41 s on 4 vCPUs (Intel Xeon).", "r²SCAN single point (18 atoms, 400 k-points): 56 s on 4 vCPUs (Intel Xeon).", "Together these used 13 vCPU-minutes."]}}